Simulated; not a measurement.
{"formula": "MoTe2", "space_group": "P2_1/m", "property": "dilute substitutional solute", "of": {"solute": "Cr"}, "method": {"name": "r²SCAN+rVV10 supercell, relaxed in a fixed cell and corrected for its strain", "program": "dft", "known_error": "In pure non-magnetic metals, plain r²SCAN missed 22 measured heats of solution by 0.13 eV on average and up to 0.5, 32 changes of volume by 0.6 Å³ and up to 3.8, with transition metals' the worst, and 18 bindings with a vacancy by 0.07 eV and up to 0.2, and all three heats at saturation were 0.3 to 0.7 eV too high; no compound was checked."}, "notes": ["One atom of Cr took the place of one of Mo or Te in a supercell of 48 atoms that repeats every 9.4 Å, and the atoms were relaxed in the fixed cell. Each of six unlike sites was calculated.", "An element's sites are numbered in the order in which the structure lists them.", "The values leave out spin–orbit coupling."], "structure": {"cell": {"a": 6.321, "b": 3.493, "c": 14.178, "beta": 92.65}, "sites": [["Mo", "2e", 0.1791, 0.25, 0.4929], ["Mo", "2e", 0.6807, 0.25, 0.0074], ["Te", "2e", 0.0838, 0.25, 0.1022], ["Te", "2e", 0.4078, 0.25, 0.8549], ["Te", "2e", 0.5614, 0.25, 0.3976], ["Te", "2e", 0.9356, 0.25, 0.645]], "relaxed_in": "r²SCAN+rVV10", "starting_structure": "a calculated one from the Materials Project"}, "values": {"replaces": "Mo", "site": ["Mo", "2e", 0.1791, 0.25, 0.4929], "heat_of_solution_from_its_element_eV": -0.39, "chemical_potential_of_the_replaced_atom_for_that_heat_from_its_element_eV": -0.87, "heat_of_solution_at_saturation_eV": 0.76, "change_of_volume_Å3_per_solute_atom": 1.3, "solute_moment_μB": 2.6}, "ground_state": {"method": "r²SCAN+rVV10", "program": "dft", "energy_above_hull_meV_per_atom": 15, "magnetic_order": "none"}, "notes_on_the_results": {"notes": ["Its heat of solution on Mo1 is −0.39 eV, counted from antiferromagnetic bcc Cr (space group Im-3m), so dissolving it gives off heat. That is for the growth of the host that favours the solute most, with a chemical potential, counted from the element at 0 K, of −0.87 eV for Mo, in equilibrium with elemental Te. The heat would be −0.36 eV on Mo2, 2.16 eV on Te3, 2.20 eV on Te1, 2.65 eV on Te2 and 2.66 eV on Te4, in the growth that favours each. So those differences needn't be site preferences. The Cr prefers the site of Mo1 to that of Te3 by 2.84 eV where the host is grown poorest in Mo, and the site of Mo1 to that of Te3 by 1.96 eV where it is poorest in Te. At saturation the heat on Mo1 is 0.76 eV, with chemical potentials, counted from the elements at 0 K, of −1.15 eV for Cr and −0.87 eV for Mo, in equilibrium with elemental Te and solid Cr₅Te₈ from the Materials Project. The higher the heat at saturation, the less dissolves. r²SCAN puts the magnetic metal Cr too low in energy beside many of its compounds, so a heat that is counted from it may be some tenths of an eV too high, above all where the solute loses its moment.", "With the Cr on Mo1, relaxing moves the nearest atoms: 6 Te by 0.04 Å inwards on average; 2 Mo by 0.03 Å outwards. The Cr ends 0.14 Å off the site, and as nearest neighbours has 6 Te at 2.69 Å and 2 Mo at 3.02 Å. By the cell's stress and the host's bulk modulus, each atom of Cr would swell the crystal by 1.3 Å³, or 5% of a mean atom's volume. The Cr has a moment of 2.57 μB. A real solute's may fluctuate or be screened, which this calculation can't show, and its size and heat depend on it. The cell has a net moment of 1.50 μB, along the solute's. The host's largest moments, up to 0.33 μB, are on 2 Mo at 2.9 Å from the solute's site.", "On Mo2 the Cr would change the volume by +1.6 Å³, has a moment of 2.58 μB, and has 6 Te at 2.70 Å and 2 Mo at 3.02 Å. On Te3 it would change the volume by −3.9 Å³, has a moment of 4.11 μB, and has 3 Mo at 2.89 Å and 2 Te at 3.39 Å. On Te1 it would change the volume by −3.9 Å³, has a moment of 4.12 μB, and has 3 Mo at 2.90 Å and 2 Te at 3.39 Å. On Te2 it would change the volume by −8.4 Å³, ends 0.74 Å off the site, has a moment of 3.98 μB, and has 3 Mo at 2.84 to 3.12 Å and 3 Te at 3.22 to 3.26 Å.", "No site between the atoms was calculated. Each cell was relaxed again after the Cr had been pushed 0.3 Å off its place, so that no symmetry could hold it. That gained no more than 0.02 eV. A lower form may still have been missed. Zero-point motion and the entropy of vibrations are left out.", "The remaining notes are on the crystal's structure and ground state.", "The crystal lies 15 meV per atom above another structure of this formula, a measured one (COD 9009147) in space group P6_3/mmc."]}, "run_times": {"this_property": ["Choice of a supercell: 3 s on 16 vCPUs (Intel Xeon).", "r²SCAN+rVV10 single point (12 atoms, 480 k-points): 21 s on 16 vCPUs (AMD EPYC).", "r²SCAN+rVV10 single point, 14 runs: from 19 s (12 atoms, 480 k-points) to 4.8 min (48 atoms, 120 k-points, spin-polarised) on 16 vCPUs (AMD EPYC), summing to 34 min.", "r²SCAN+rVV10 relaxation in a fixed cell, 24 runs (48 atoms, 16 k-points): from 44 s (5 steps) to 5.1 min (spin-polarised, 11 steps) on 16 vCPUs (AMD EPYC), summing to 56 min.", "Together these used 24 vCPU-hours.", "Its runs, timed or not, include those on the perfect crystal, but not any shared ones behind its elements' energies and its competing phases."]}}